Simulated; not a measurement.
{"formula": "TaNbSn4", "space_group": "I4/mcm", "property": "magnetic ground state among collinear orders", "method": {"name": "r²SCAN", "program": "dft", "known_error": "On metals with no moment on V to Ni or in an f shell in our tests, it told rightly whether a magnet has a net moment or is an antiferromagnet in 4 of 7, gave moments to 7 of 18 that have no magnetic order, and made weak magnets' moments several times too large. Its competing phases and elements may have used any of our builds. Put on one zero, their energies agreed within 0.13 meV per atom in nine of ten, but about one magnetic run in fifty ended in another state."}, "notes": ["The moments are spins alone, and a site's is that within a sphere whose radius is about 0.4 of its atom's shortest bond.", "The values with spin–orbit coupling rest on a further run, with no atom moved and the spins started along c. All the others leave it out.", "The polarisation is averaged over about 0.1 eV.", "r²SCAN puts grey tin, the reference for Sn, about 0.1 eV per atom too far below white tin, the metal (against the real difference in Mehl et al., arXiv:2010.07168). So a metal's formation energy can be about 0.1 eV too high for each Sn atom, as our fit to measured intermetallics also finds, with a wide scatter. That changes its energy above the hull only where elemental Sn is a competing phase."], "caution": "Some of these results are doubtful; see the notes after them.", "values": {"magnetic_order": "ferromagnetic", "kind_of_order_is_decided_in_this_method": true, "net_moment_μB_per_formula_unit": 0.31, "magnetisation_T": 0.026, "site_moments_μB": {"Ta": 0.3, "Nb": -0.11}, "spin_polarisation_at_fermi_level_percent": 31, "with_spin_orbit": {"sizes_of_spin_moments_μB": {"Ta": 0.27}, "net_spin_moment_μB_per_formula_unit": 0.28}, "without_it_on_the_same_k_points": {"sizes_of_spin_moments_μB": {"Ta": 0.28}, "net_spin_moment_μB_per_formula_unit": 0.28}, "list_of_orders": [{"order": "parallel spins", "energy_meV_per_magnetic_atom": 0}, {"order": "spins opposed in half of the Ta–Ta pairs at 4.88 Å and all at 5.71 Å", "energy_meV_per_magnetic_atom": 5.4}, {"order": "spins opposed in half of the Ta–Ta pairs at 4.88 Å and half at 5.71 Å", "energy_meV_per_magnetic_atom": 6.7}, {"order": "spins opposed in 1/4 of the Ta–Ta pairs at 4.88 Å and all at 5.71 Å", "energy_meV_per_magnetic_atom": 6.9}, {"order": "spins opposed in all of the Ta–Ta pairs at 4.88 Å and none at 5.71 Å", "energy_meV_per_magnetic_atom": 9.1}]}, "structure": {"cell": {"a": 6.903, "c": 11.412}, "sites": [["Ta", "4c", 0, 0, 0], ["Nb", "4a", 0, 0, 0.25], ["Sn", "16l", 0.1549, 0.6549, 0.1301]], "relaxed_in": "r²SCAN", "starting_structure": "a calculated one from the Alexandria database"}, "ground_state": {"method": "r²SCAN", "program": "dft", "energy_above_hull_meV_per_atom": 98}, "notes_on_the_results": {"notes": ["By their coarse meshes of k-points, the list's energies can be several meV off.", "DFT often gives a metal weak moments that the real one lacks, so this one's may not be real.", "This is the lowest state found from nine collinear starts. The list's distances and energies, per Ta, are from rougher runs with fewer k-points, on the structure relaxed from parallel spins. With the two compared states relaxed and with the full k-points, the best other state lies 4.2 meV per Ta higher. The list leaves out further states, from +6.9 up."]}}